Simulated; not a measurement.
{"material": "amorphous SiO₂/largely crystalline HfO₂ with an oxide layer of 50% Ta and 50% Zr, at 10.9×10¹⁴ cations/cm²", "family": "thinner and thicker dipole layers between amorphous silica and largely crystalline hafnia", "design": {"dopant": "Ta", "codopant": "Zr", "share": 50, "cations": 12}, "added_cations_1e14_per_cm2": {"Ta": 5.44, "Zr": 5.44}, "method": "Learned potentials made this structure. NEP89 quenched the two films, and PET-MAD relaxed them, and then, with every mass set to 25 u, melted the middle of the stack at 5000 K, held it at 3200 K for 4.5 ps, cooled it to 1400 K in 9 ps and then to 100 K, and relaxed it. r²SCAN at 500 eV (PAW, Γ point, dipole correction) then relaxed it for up to 12 steps, towards 0.12 eV/Å. Atoms tagged 0 stayed where the potentials put them, and those tagged 2 moved as one body. The undoped stacks' and crystalline oxides' values were calculated beforehand in the DFT code, with the same PAW files. A threshold shift is the vacuum step of a blank, which is the same stack with a layer of HfO₂, less this stack's. The blank's layer has as many cations as this one. What HSE06 adds to the blank is taken from a blank with eight. No cell was tested for whether bonds still join the silica to the hafnia.", "check_against_measurements": "At this dose the method failed its check. With La, Al and Y, mean shifts from the blank were 0.37 V off, where predicting no shift gives 0.29, though the three came out in the measured order. From the stack with no layer, which wasn't the check's zero, they were 0.20 V off. The measured values were interpolated or scaled from other doses, and the other elements and quantities are unchecked at this one. Measured with Ta alone, in other stacks: about +0.1 V from a cap of unknown dose (Sato et al., VLSI Symposium 2008). No measured shift was compared for Zr.", "limits": "There is no silicon channel, gate metal or fixed charge, and the layer was put at the interface by hand. The potentials have no explicit long-range electrostatics. PET-MAD's energies favour large dipoles more than r²SCAN's do, so it probably exaggerates differences between layers. The slab's free faces can set its gap. The melt's height is fixed by an assumed volume for each oxide, which the added thickness mostly repeats.", "note": "This is one small glass. Its step scatters from glass to glass by 0.6 to 1.2 V, depending on the layer, so only the mean of many is a prediction. A state's shares are as the DFT code divides it among the atoms, and another division would give other shares.", "zero_of_the_shifts": "The blank only adds HfO₂ to HfO₂, which should shift nothing, yet its vacuum step lies 0.41 ± 0.05 V from that of the stack with no layer, for an unknown cause. So the zero of these shifts is unsure by about that much, and those from the blank were mostly more negative than the measured ones. This layer's mean shift is negative from the blank and positive from the stack with no layer, so the calculation doesn't show which way it moves a threshold.", "threshold_shift_of_all_cells_V": {"mean": -0.177, "standard_error": 0.065, "cells": 128, "mean_from_the_stack_with_no_layer": 0.232}, "r2SCAN": {"vacuum_step_hafnia_less_silica_eV": -1.738, "slab_gap_eV": 3.837, "highest_filled_state_shares": {"O": 0.95, "Si": 0.01, "Hf": 0.0, "Ta": 0.01, "Zr": 0.02}, "lowest_empty_state_shares": {"O": 0.4, "Si": 0.0, "Hf": 0.06, "Ta": 0.49, "Zr": 0.05}, "threshold_shift_V": 0.487, "largest_force_left_eV_per_angstrom": 0.118, "dopants": {"Ta": {"effective_coordination_number": 5.02, "oxygen_bond_angstrom": 1.928, "share_of_its_oxygens_on_Si": 0.22, "share_of_its_oxygens_on_Hf": 0.41}, "Zr": {"effective_coordination_number": 4.77, "oxygen_bond_angstrom": 2.049, "share_of_its_oxygens_on_Si": 0.26, "share_of_its_oxygens_on_Hf": 0.26}}, "Si_O_Si_bridges": 42, "oxygens_on_one_Si": 12, "O_O_bonds": 0}, "structure_from_the_learned_potentials": {"cell_angstrom": [10.5, 10.5, 31.0], "elements": "O O O O Si O O Si Si Si O O Si O O O O Si Si O O O O O Si Si O Si O O O O O Si Si Si O Si Si Si Si O O O O O O Si O O O O O O O O O O Si Si Si O O Si O O Si O O O Si O O O Hf O O Hf O O O Hf O O Hf O Hf Hf O O O O Hf Hf Hf O O O Hf Hf O O O O O O O Hf Hf Hf Hf O O Hf Hf O O O O Hf O O Hf Hf O Hf O Hf O O O Hf O O O O O O Hf O O O O O O O Ta Zr O O Ta O Zr Ta Zr O Zr O O O O O O Ta O Zr Ta O O O O O O Ta O O O O O Zr O O O", "tags": "010010111110011101101110100110101000000001110010011010100001000001101110212112121222212221121112211222222211111112221111121121121212121222221211111111111111111111111111111111111111111", "positions_angstrom": [[6.782, 2.084, 7.479], [8.934, 8.384, 10.912], [2.41, 1.189, 8.276], [6.141, 0.869, 5.239], [9.458, 6.199, 16.976], [6.708, 7.78, 6.507], [4.838, 7.315, 12.369], [10.443, 2.019, 10.803], [10.393, 4.975, 9.789], [3.6, 7.361, 13.533], [2.343, 6.553, 12.892], [4.824, 8.987, 5.36], [7.979, 6.825, 6.926], [5.012, 2.322, 11.897], [4.5, 6.218, 9.869], [1.093, 5.371, 10.861], [10.348, 5.186, 8.161], [2.418, 0.449, 9.724], [8.342, 7.234, 9.91], [9.706, 1.882, 7.881], [1.386, 1.293, 10.643], [4.304, 6.683, 14.861], [9.101, 5.841, 10.257], [5.014, 4.557, 7.676], [5.16, 0.881, 11.173], [10.426, 5.354, 6.545], [1.465, 5.712, 6.094], [1.843, 5.14, 12.307], [2.064, 9.404, 9.35], [2.702, 5.34, 8.371], [10.271, 3.386, 9.981], [10.083, 3.88, 5.989], [8.263, 6.579, 15.995], [9.359, 0.531, 8.716], [7.016, 2.098, 5.866], [4.957, 0.007, 5.967], [5.346, 5.989, 5.417], [6.513, 0.741, 8.336], [1.21, 9.049, 7.999], [5.143, 7.518, 6.027], [9.977, 2.309, 6.335], [6.81, 7.063, 10.459], [10.47, 8.905, 13.024], [0.434, 2.515, 16.072], [9.336, 6.486, 6.05], [7.905, 10.429, 8.354], [3.762, 0.366, 10.576], [2.366, 6.455, 7.244], [0.948, 1.643, 6.0], [2.958, 8.826, 13.892], [6.128, 1.028, 9.874], [7.331, 5.355, 7.115], [5.842, 9.305, 14.893], [8.602, 1.874, 5.526], [4.12, 3.578, 9.878], [1.222, 7.476, 7.79], [6.362, 3.542, 5.466], [3.753, 7.246, 6.89], [2.174, 0.802, 6.68], [5.49, 6.429, 11.146], [5.979, 4.816, 6.396], [10.334, 9.829, 8.275], [5.356, 10.391, 7.565], [4.13, 4.898, 8.992], [1.809, 9.721, 6.652], [8.28, 10.29, 12.755], [4.506, 3.751, 11.452], [3.577, 0.885, 5.86], [9.38, 0.933, 10.257], [5.683, 4.871, 11.644], [8.935, 8.796, 12.509], [8.545, 7.534, 8.245], [7.633, 5.576, 23.934], [4.253, 7.036, 20.161], [2.382, 6.695, 24.231], [2.459, 6.983, 22.02], [5.651, 7.524, 16.804], [9.384, 1.443, 24.232], [9.609, 9.465, 21.521], [7.631, 8.102, 23.742], [10.234, 7.496, 17.523], [4.132, 4.111, 25.331], [4.123, 2.855, 23.748], [5.882, 8.068, 25.694], [2.381, 1.446, 24.232], [9.958, 10.398, 18.24], [5.884, 6.694, 24.226], [4.131, 9.36, 25.329], [2.384, 5.261, 25.761], [2.41, 1.692, 22.144], [0.758, 9.885, 16.05], [0.629, 8.101, 23.745], [7.698, 8.366, 21.582], [5.994, 0.364, 20.041], [5.879, 5.69, 20.427], [5.885, 5.26, 25.755], [0.63, 2.852, 23.75], [5.8, 1.72, 21.854], [4.094, 3.108, 21.585], [5.883, 1.444, 24.231], [9.383, 2.816, 25.703], [2.379, 8.068, 25.7], [5.882, 0.008, 25.758], [2.383, 0.01, 25.759], [4.131, 0.329, 23.939], [7.631, 2.852, 23.747], [7.738, 1.794, 19.959], [9.348, 5.641, 20.387], [7.582, 3.0, 21.683], [0.554, 3.034, 21.573], [4.232, 8.395, 21.674], [6.608, 5.314, 14.166], [5.773, 10.099, 18.229], [0.632, 9.357, 25.33], [7.633, 9.356, 25.328], [9.383, 0.006, 25.759], [1.328, 9.372, 19.835], [5.957, 9.5, 21.715], [5.898, 7.009, 22.109], [9.338, 0.441, 20.13], [9.433, 6.983, 22.082], [7.633, 0.327, 23.941], [2.572, 5.786, 20.213], [7.25, 3.506, 18.335], [9.381, 8.065, 25.697], [0.709, 8.185, 21.617], [4.162, 4.462, 20.085], [7.634, 4.11, 25.327], [5.846, 4.246, 21.92], [9.381, 5.259, 25.757], [7.687, 9.746, 20.016], [0.633, 4.108, 25.334], [2.217, 4.213, 21.602], [5.881, 2.819, 25.699], [0.23, 4.075, 19.696], [0.633, 0.325, 23.94], [0.634, 5.574, 23.941], [2.381, 2.819, 25.704], [9.384, 6.693, 24.228], [4.124, 8.104, 23.745], [9.307, 1.687, 22.03], [4.131, 5.578, 23.94], [9.399, 4.243, 21.872], [9.136, 2.546, 17.807], [3.801, 0.957, 16.876], [7.914, 7.92, 13.459], [2.389, 0.353, 20.672], [9.613, 0.832, 16.381], [9.066, 3.492, 14.428], [7.014, 3.553, 16.378], [3.816, 2.47, 17.881], [7.662, 6.897, 20.211], [1.267, 10.004, 14.065], [6.874, 0.137, 13.926], [1.038, 8.913, 17.795], [8.978, 5.216, 18.231], [6.667, 7.199, 14.904], [7.832, 0.384, 15.66], [4.197, 3.894, 16.738], [3.167, 4.213, 12.177], [7.588, 4.368, 20.164], [6.52, 2.012, 13.97], [2.762, 5.953, 18.203], [0.431, 2.582, 14.018], [5.948, 5.23, 18.348], [4.366, 5.905, 17.097], [7.277, 3.633, 14.588], [10.078, 0.814, 14.413], [2.363, 9.554, 22.096], [0.639, 6.704, 20.172], [2.974, 8.677, 17.325], [1.904, 1.422, 13.737], [10.124, 2.325, 12.318], [0.219, 3.681, 17.705], [0.173, 5.154, 16.505], [1.007, 4.337, 13.437], [5.646, 2.335, 18.657], [0.723, 1.404, 20.267], [5.676, 10.463, 12.385], [4.749, 9.421, 16.777], [1.956, 3.019, 18.06], [4.034, 9.932, 20.237], [3.53, 1.845, 19.922]]}, "structure_after_r2SCAN": {"cell_angstrom": [10.5, 10.5, 31.0], "elements": "O O O O Si O O Si Si Si O O Si O O O O Si Si O O O O O Si Si O Si O O O O O Si Si Si O Si Si Si Si O O O O O O Si O O O O O O O O O O Si Si Si O O Si O O Si O O O Si O O O Hf O O Hf O O O Hf O O Hf O Hf Hf O O O O Hf Hf Hf O O O Hf Hf O O O O O O O Hf Hf Hf Hf O O Hf Hf O O O O Hf O O Hf Hf O Hf O Hf O O O Hf O O O O O O Hf O O O O O O O Ta Zr O O Ta O Zr Ta Zr O Zr O O O O O O Ta O Zr Ta O O O O O O Ta O O O O O Zr O O O", "tags": "010010111110011101101110100110101000000001110010011010100001000001101110212112121222212221121112211222222211111112221111121121121212121222221211111111111111111111111111111111111111111", "positions_angstrom": [[6.782, 2.084, 7.479], [9.179, 8.366, 10.724], [2.41, 1.189, 8.276], [6.141, 0.869, 5.239], [10.052, 6.067, 16.765], [6.708, 7.78, 6.507], [4.999, 7.139, 12.428], [10.533, 2.011, 10.757], [10.455, 4.962, 9.766], [3.704, 7.266, 13.506], [2.379, 6.718, 12.723], [4.824, 8.987, 5.36], [7.979, 6.825, 6.926], [4.929, 2.27, 11.923], [4.592, 6.177, 9.888], [1.179, 5.417, 10.773], [10.348, 5.186, 8.161], [2.476, 0.409, 9.705], [8.431, 7.194, 9.881], [9.706, 1.882, 7.881], [1.451, 1.234, 10.644], [4.037, 6.388, 14.836], [9.141, 5.781, 10.264], [5.014, 4.557, 7.676], [5.2, 0.865, 11.16], [10.426, 5.354, 6.545], [1.465, 5.712, 6.094], [1.971, 5.256, 12.193], [2.098, 9.376, 9.332], [2.702, 5.34, 8.371], [10.427, 3.37, 9.922], [10.083, 3.88, 5.989], [8.878, 6.489, 15.778], [9.359, 0.531, 8.716], [7.016, 2.098, 5.866], [4.957, 0.007, 5.967], [5.346, 5.989, 5.417], [6.513, 0.741, 8.336], [1.21, 9.049, 7.999], [5.143, 7.518, 6.027], [9.977, 2.309, 6.335], [6.924, 7.069, 10.511], [10.912, 9.018, 12.665], [0.875, 2.384, 15.861], [9.336, 6.486, 6.05], [7.905, 10.429, 8.354], [3.819, 0.278, 10.572], [2.366, 6.455, 7.244], [0.948, 1.643, 6.0], [3.322, 8.815, 13.889], [6.134, 1.099, 9.858], [7.331, 5.355, 7.115], [6.325, 9.206, 14.672], [8.602, 1.874, 5.526], [4.137, 3.555, 9.856], [1.222, 7.476, 7.79], [6.362, 3.542, 5.466], [3.753, 7.246, 6.89], [2.174, 0.802, 6.68], [5.628, 6.336, 11.144], [5.979, 4.816, 6.396], [10.334, 9.829, 8.275], [5.356, 10.391, 7.565], [4.13, 4.898, 8.992], [1.809, 9.721, 6.652], [8.586, 10.234, 12.539], [4.603, 3.732, 11.408], [3.577, 0.885, 5.86], [9.42, 0.959, 10.249], [5.886, 4.749, 11.545], [9.357, 8.798, 12.287], [8.545, 7.534, 8.245], [8.1, 5.363, 23.647], [4.698, 6.819, 19.867], [2.848, 6.482, 23.944], [2.924, 6.775, 21.736], [5.996, 7.333, 16.407], [9.85, 1.231, 23.945], [10.056, 9.241, 21.27], [8.098, 7.89, 23.455], [10.763, 7.374, 17.341], [4.598, 3.899, 25.044], [4.59, 2.642, 23.461], [6.348, 7.855, 25.407], [2.848, 1.234, 23.945], [10.382, 10.296, 17.981], [6.35, 6.481, 23.939], [4.597, 9.148, 25.042], [2.851, 5.048, 25.474], [2.892, 1.476, 21.87], [1.144, 9.826, 15.783], [1.095, 7.889, 23.458], [8.153, 8.144, 21.294], [6.464, 0.131, 19.762], [6.331, 5.484, 20.094], [6.351, 5.047, 25.467], [1.096, 2.64, 23.462], [6.252, 1.499, 21.581], [4.56, 2.892, 21.287], [6.349, 1.232, 23.944], [9.849, 2.604, 25.415], [2.846, 7.856, 25.413], [6.348, -0.204, 25.47], [2.849, -0.202, 25.471], [4.598, 0.117, 23.651], [8.098, 2.639, 23.459], [8.185, 1.553, 19.706], [9.8, 5.433, 20.139], [8.035, 2.79, 21.387], [1.018, 2.828, 21.306], [4.689, 8.167, 21.386], [6.894, 5.364, 14.109], [6.204, 9.882, 17.947], [1.098, 9.144, 25.042], [8.099, 9.144, 25.04], [9.849, -0.206, 25.472], [1.743, 9.191, 19.583], [6.421, 9.276, 21.422], [6.354, 6.793, 21.816], [9.786, 0.236, 19.904], [9.884, 6.767, 21.808], [8.099, 0.114, 23.653], [3.018, 5.561, 19.931], [7.626, 3.348, 18.025], [9.848, 7.853, 25.41], [1.164, 7.974, 21.338], [4.606, 4.233, 19.769], [8.1, 3.898, 25.04], [6.305, 4.031, 21.596], [9.847, 5.047, 25.469], [8.156, 9.516, 19.732], [1.099, 3.896, 25.046], [2.688, 3.988, 21.332], [6.347, 2.607, 25.412], [0.696, 3.886, 19.467], [1.099, 0.113, 23.652], [1.1, 5.362, 23.653], [2.847, 2.606, 25.417], [9.85, 6.48, 23.94], [4.59, 7.892, 23.457], [9.773, 1.47, 21.752], [4.597, 5.365, 23.652], [9.846, 4.022, 21.614], [9.55, 2.459, 17.536], [4.22, 0.794, 16.594], [8.516, 7.827, 13.289], [2.846, 0.136, 20.416], [9.983, 0.753, 16.16], [9.426, 3.534, 14.426], [7.267, 3.311, 16.081], [4.253, 2.294, 17.628], [8.12, 6.686, 19.923], [1.659, 10.057, 13.817], [7.219, 0.145, 13.701], [1.485, 8.853, 17.518], [9.514, 5.078, 17.971], [7.328, 7.186, 14.775], [8.176, 0.391, 15.421], [4.583, 3.708, 16.471], [3.362, 4.428, 12.12], [8.063, 4.155, 19.862], [6.982, 2.048, 13.575], [3.125, 5.732, 17.937], [0.755, 2.602, 13.858], [6.411, 5.045, 18.048], [4.642, 5.736, 16.702], [7.635, 3.633, 14.352], [10.44, 0.782, 14.192], [2.81, 9.34, 21.836], [1.09, 6.485, 19.926], [3.406, 8.555, 17.131], [2.241, 1.497, 13.48], [10.242, 2.392, 12.261], [0.678, 3.548, 17.482], [0.735, 5.025, 16.274], [1.202, 4.391, 13.319], [6.087, 2.133, 18.394], [1.182, 1.204, 20.016], [5.864, 10.444, 12.297], [5.137, 9.285, 16.49], [2.396, 2.826, 17.843], [4.486, 9.712, 19.981], [3.98, 1.628, 19.642]]}, "run_times": ["melt and quench of 2 cells with the learned potential PET-MAD, 64 runs (183 atoms): 2,191 to 5,471 s each on 4 vCPUs (AMD EPYC, Intel Xeon).", "r²SCAN relaxation, 128 runs (183 atoms): 156 to 1,100 s each on 16 vCPUs (AMD EPYC, Intel Xeon).", "HSE06 single point, 4 runs (183 atoms): 549 to 808 s each on 16 vCPUs (AMD EPYC)."]}